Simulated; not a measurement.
{"step": "Ru(C6H6)(chd)* → Ru(cyclo[CCHCHCHCHCH])(chd)* + H*", "abbreviations": {"chd": "1,3-cyclohexadiene, C6H8", "C6H6": "benzene, C6H6"}, "face": "Ru(10-11)", "about": "Part of a network of reactions for the thermal atomic layer deposition of Ru on itself. The slab was cut from the crystal at rev-vdW-DF2's lattice (a = 2.711, c = 4.276 Å), and is 6.5 Å thick, with its lowest 50% of atoms held. In rev-vdW-DF2 its surface energy is 10% above that of the lowest face that was tried, (0001). In rev-vdW-DF2's tests of this slab with Cl, CO and an adatom, a finer k-mesh than the energies' moved an energy of adsorption by up to 0.02 eV (1.0%), a wider cell (where the site was the same) by 0.008 eV (0.4%), and more held layers by 0.09 eV (4.8%), where the percentages are of those energies' mean size.", "method": "Plane-wave PAW DFT in our DFT code. rev-vdW-DF2 made the structures and vibrations, from starts that learned potentials proposed, and r²SCAN+rVV10, optB88-vdW and RPBE are single points on those structures. optB88-vdW is close kin to rev-vdW-DF2, so their agreement shows little, and RPBE has no dispersion, so it binds large fragments too weakly. A star marks what is adsorbed. Each fragment is alone in its cell on a clean face, where a film that grows is crowded and rough. Energies are electronic, with no zero-point energy unless they say so. The slab is Ru96, with its lowest 48 atoms held, in a cell of 1.59 nm² by 27.5 Å, with a dipole correction. Its k-mesh is 2×2 shifted for structures and 2×2 shifted for energies, which are extrapolated from a Gaussian smearing of 0.2 eV. Each energy had a search for lower electronic states. rev-vdW-DF2's also tested for a magnet, and the other methods have spin only where it found one. Wavenumbers are with the slab held still, so by the reduced mass the stretch of a bond to one of its atoms is too low, by up to about half where that atom is much the lighter. Reactants and products are each at their lowest found, and apart, from runs that aren't among those timed here. For a metal complex that any cycle doses, a whole silane, H2, O2, O3 and N2O, that is only among the forms in which it lands from the gas. Free molecules and solids were relaxed in rev-vdW-DF2 too, in cells and meshes of their own, and each method has one cutoff for them and the slab. Atoms count as bonded within 1.22 times the sum of their covalent radii plus 0.1 Å, and hollows of different stacking aren't told apart.", "search": "The learned potential PET-MAD began 18 scans and 40 guesses with the bonds half made, and refined the lowest, which it also tried at 24 other places. Another learned potential climbed from 32 copies of the lowest tops. DFT tried 4 of the lowest paths, and a lower one may exist. Moves between sites and conformers are taken to be faster than the step. One calculator jumped between all these structures, which is the likely cause of any warning on its trajectory's energy.", "known_errors": ["Against 15 barriers of small molecules on Ru, Rh, Ir and NiAl, derived from measurements (three are those of functionals that match molecular beams, one of them RPBE), the mean absolute error was 0.41 eV (46% of the mean size) in rev-vdW-DF2, 0.50 (55%) in r²SCAN+rVV10, 0.35 (39%) in optB88-vdW and 0.16 (18%) in RPBE. On average rev-vdW-DF2 put the 7 from the gas 0.56 eV (77%) too low, the 5 splittings on the surface 0.29 eV (31%) too low and the 3 recombinations 0.28 eV (22%) too high. In rev-vdW-DF2, 29 differences between them of over 0.2 eV (0.87 on average) were 58% off, and 86% had the right sign. So rev-vdW-DF2 missed our pass mark (0.2 eV and 25%, with differences under 50% off and 85% right in sign). RPBE met it. Trends between faces are barely tested. No measured case had a halogen, a precursor or a large ligand, or was on Mo or a silicide.", "In all 26 whole reactions that were checked against tabulated enthalpies (of metal halides, carbonyls and RuO₄), all four methods put the way from the gaseous precursor to the film too far uphill, by a mean 1.6 to 1.9 eV a molecule (47% to 57% of the mean size). Their spread doesn't show this error, and how it's shared among the steps is unknown.", "A random 162 steps were searched again on PET-MAD alone, about three times as hard and from another seed. In rev-vdW-DF2 its top was over 0.1 eV lower (about 14% of a typical barrier) in 24, and that much higher in 11. Only 10 of the lower ones were converged saddles that lead to the products, and those were at most 0.5 eV lower.", "As a test of the program alone, VASP made r²SCAN+rVV10 single points on the same structures for 1099 steps of smaller fragments without spin. Its barriers differed from our DFT code's by a mean 0.004 eV (0.6% of their mean size), and by at most 0.03."], "outcome": "The top is a saddle that was converged on DFT's forces, with a negative curvature along its mode. DFT relaxations from its two sides gave the structures before and after it. Those could stop at 0.05 eV/Å, so either may be a shelf and no true minimum.", "top_above_the_reactants_eV": {"rev-vdW-DF2": 0.55, "r²SCAN+rVV10": 0.55, "optB88-vdW": 0.7, "RPBE": 0.9, "range": "0.35 eV, 52% of their mean size (0.15 eV without RPBE)"}, "top_above_the_free_molecule_eV": {"rev-vdW-DF2": -1.41, "r²SCAN+rVV10": -1.8, "optB88-vdW": -1.19, "RPBE": 0.76, "range": "2.56 eV, 198% of their mean size (0.61 eV without RPBE)", "signs": "differ, but only by RPBE's"}, "reaction_energy_eV": {"rev-vdW-DF2": -3.16, "r²SCAN+rVV10": -3.43, "optB88-vdW": -3.02, "RPBE": -2.12, "range": "1.31 eV, 45% of their mean size (0.41 eV without RPBE)", "signs": "agree"}, "rates": {"about": "By transition-state theory, at kT/h over the highest in free energy of the top and the two sides, with no tunnelling, diffusion or count of equivalent paths. Where two fragments meet, a constant is per site, and is to be multiplied by both coverages. The adsorbate's atoms vibrate harmonically on a rigid slab, with imaginary modes and those under 50 cm⁻¹ raised to that, which understates the entropy of what is loosely bound.", "°C": [200, 300, 400], "forward": {"rev-vdW-DF2_zero_point_change_to_the_top_eV": -0.23, "rev-vdW-DF2_prefactor_over_the_top_at_300_°C_per_s": "1.5e+13", "log10_rate_constant_per_s": {"rev-vdW-DF2": [9.6, 10.3, 10.8], "r²SCAN+rVV10": [9.6, 10.3, 10.9], "optB88-vdW": [8.1, 9.1, 9.8], "RPBE": [5.9, 7.2, 8.2], "range": [3.7, 3.1, 2.7], "range_without_RPBE": [1.5, 1.2, 1.1]}}, "backward": {"rev-vdW-DF2_zero_point_change_to_the_top_eV": -0.05, "rev-vdW-DF2_prefactor_over_the_top_at_300_°C_per_s": "7.3e+13", "log10_rate_constant_per_s": {"rev-vdW-DF2": [-25.2, -18.3, -13.5], "r²SCAN+rVV10": [-28.1, -20.7, -15.5], "optB88-vdW": [-25.2, -18.3, -13.5], "RPBE": [-17.9, -12.3, -8.3], "range": [10.2, 8.4, 7.2], "range_without_RPBE": [2.9, 2.4, 2.0]}}, "from_the_gas": {"about": "Of an ideal gas that is trapped at every collision, and then either leaves or takes this step, on 15 sites a nm².", "collisions_per_site_and_s_at_10_Pa": [5000.0, 4600.0, 4200.0], "log10_chance_per_collision": {"rev-vdW-DF2": [0.0, 0.0, 0.0], "r²SCAN+rVV10": [0.0, 0.0, 0.0], "optB88-vdW": [0.0, 0.0, 0.0], "RPBE": [-11.0, -9.8, -8.9], "range": [11.0, 9.8, 8.9], "range_without_RPBE": [0.0, 0.0, 0.0]}}}, "in_rev-vdW-DF2": {"apart": {"Ru(C6H6)(chd)*": "C to 1 Ru (×5)", "Ru(cyclo[CCHCHCHCHCH])(chd)*": "Ru to 4 Ru; C to 1 Ru (×7)", "H*": "H to 3 Ru"}, "along_the_path": {"before": {"eV_against_the_top_on_the_structures_mesh": -0.42, "parting_C20–H21_Å": 1.12, "bonded": "C to 1 Ru (×4); C to 2 Ru (×2)"}, "top": {"eV_against_the_top_on_the_structures_mesh": 0.0, "parting_C20–H21_Å": 1.58, "bonded": "C to 1 Ru (×3); C to 2 Ru (×2); H to 1 Ru"}, "after": {"eV_against_the_top_on_the_structures_mesh": -0.71, "parting_C20–H21_Å": 3.27, "bonded": "C to 1 Ru (×4); C to 2 Ru (×2); H to 1 Ru; H to 3 Ru"}}, "at_the_top": {"bonds_to_the_slab_Å": {"C16–Ru(s)": [2.24], "C18–Ru(s)": [2.27, 2.37], "C20–Ru(s)": [2.08, 2.22], "H21–Ru(s)": [1.69], "C22–Ru(s)": [2.19], "C26–Ru(s)": [2.44]}, "own_bonds_Å": {"Ru1–C2": 2.12, "Ru1–C4": 2.13, "C2–C4": 1.43, "Ru1–C6": 2.15, "C4–C6": 1.44, "C6–C8": 1.52, "C8–C11": 1.54, "Ru1–C14": 2.15, "C2–C14": 1.44, "C11–C14": 1.52, "Ru1–C16": 2.3, "Ru1–C18": 2.25, "C16–C18": 1.49, "Ru1–C20": 2.34, "C18–C20": 1.49, "Ru1–C22": 2.26, "C20–C22": 1.49, "Ru1–C24": 2.27, "C22–C24": 1.47, "Ru1–C26": 2.32, "C16–C26": 1.47, "C24–C26": 1.44}, "bader_charge_e": -0.43, "bader_charges_e": {"Ru1": 0.63, "C2": -0.1, "C4": -0.11, "C6": -0.1, "C8": 0.06, "C11": 0.06, "C14": -0.1, "C16": -0.16, "C18": -0.25, "C20": -0.25, "C22": -0.18, "C24": -0.16, "C26": -0.14}, "work_function_eV": {"clean": 5.2, "with_it": 4.3}, "d_band_centre_of_the_bonded_atoms_when_clean_eV": -1.38, "largest_move_of_a_slab_atom_Å": 0.15, "wavenumbers_cm-1": "914i 35 40 52 70 85 113 117 148 205 220 247 262 322 370 388 391 400 418 433 453 496 513 539 559 574 613 748 781 784 800 814 825 830 840 841 860 867 885 899 916 920 971 986 997 1006 1049 1051 1079 1097 1115 1125 1164 1201 1221 1242 1268 1289 1299 1313 1342 1367 1384 1409 1411 1437 1449 1732 2548 2897 2912 2950 2969 3010 3022 3040 3056 3064 3074 3077 3086", "structure_Å": "Ru1 0.00 0.00 3.60; C2 0.35 -0.15 5.69; H3 1.33 -0.42 6.08; C4 0.02 1.20 5.36; H5 0.73 2.01 5.49; C6 -1.26 1.34 4.71; H7 -1.46 2.32 4.24; C8 -2.48 0.60 5.20; H9 -3.25 0.62 4.42; H10 -2.91 1.13 6.07; C11 -2.12 -0.85 5.57; H12 -2.72 -1.56 4.97; H13 -2.37 -1.07 6.62; C14 -0.65 -1.12 5.32; H15 -0.35 -2.17 5.37; C16 1.45 0.76 1.99; H17 2.11 1.57 2.32; C18 0.05 1.09 1.63; H19 -0.33 2.12 1.93; C20 -0.96 0.00 1.47; H21 -2.44 0.42 1.83; C22 -0.56 -1.37 1.89; H23 -1.34 -2.09 2.15; C24 0.82 -1.66 2.29; H25 1.05 -2.63 2.72; C26 1.82 -0.62 2.30; H27 2.79 -0.81 2.77; Ru(s) 1.30 0.87 -0.25; Ru(s) -0.77 2.62 0.01; Ru(s) -0.49 -1.26 -0.29; Ru(s) -2.50 0.44 0.14; Ru(s) 2.14 -1.65 0.12"}}, "notes": ["Ru(C6H6)(chd)* is taken as it lands from the gas, with no full bond from its Ru to the slab. A form with one may be much lower, and may be the one in which it lands on another face.", "Whatever has over nine atoms other than H is in a wider cell than the rest. Each energy is taken against its own cell's clean slab."], "doubts": ["Some of these results are doubtful; see the notes after them."], "notes_on_the_results": {"doubts": ["Ru(cyclo[CCHCHCHCHCH])(chd)* has a ring that lies on the slab, and holds its Ru by only one carbon, so it's well on the way to splitting."]}, "run_times": ["a search for a fragment's poses with the learned potential PET-MAD (123 atoms): 1,108 s on 16 vCPUs (AMD EPYC).", "a search for a step's saddles with the learned potential PET-MAD (123 atoms): 1,921 s on 16 vCPUs (Intel Xeon).", "rev-vdW-DF2 search for a saddle and its ends in our DFT code, with the learned potential PET-MAD choosing the steps, 2 runs (123 atoms): 2,265 to 3,343 s each on 16 vCPUs (AMD EPYC, Intel Xeon).", "rev-vdW-DF2 relaxation of a slab in our DFT code (96 atoms): 107 s on 16 vCPUs (Intel Xeon).", "rev-vdW-DF2 single point on a slab in our DFT code, with a search for lower electronic states, 3 runs (96 to 123 atoms): 41 to 631 s each on 16 vCPUs (AMD EPYC).", "r²SCAN+rVV10 single point on a slab in our DFT code, with a search for lower electronic states, 2 runs (96 to 123 atoms): 280 to 284 s each on 16 vCPUs (AMD EPYC).", "optB88-vdW single point on a slab in our DFT code, with a search for lower electronic states, 2 runs (96 to 123 atoms): 58 to 157 s each on 16 vCPUs (AMD EPYC).", "RPBE single point on a slab in our DFT code, with a search for lower electronic states, 2 runs (96 to 123 atoms): 48 to 78 s each on 16 vCPUs (AMD EPYC).", "searches for saddles and their ends with a learned potential, and not DFT (123 atoms): 26 s on one shared H100.", "rev-vdW-DF2 force constants of an adsorbate by finite differences in our DFT code, 5 runs (123 atoms): 1,284 to 4,796 s each on 16 vCPUs (AMD EPYC, Intel Xeon)."]}